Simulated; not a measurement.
{"material": "amorphous Si₈₂Ti₁₂Na₆ oxide", "family": "silicate glasses and oxynitrides", "design": {"base": "Si", "second": "Ti", "second_percent": 12, "third": "Na", "third_percent": 6, "fourth": null, "fourth_percent": 0, "nitrogen": 0}, "nominal_atomic_percent": {"Na": 2.06, "O": 65.64, "Si": 28.18, "Ti": 4.12}, "method": "One cell of this glass, which learned potentials quenched from the melt and DFT then relaxed. One cell's values scatter about the glass's. Springs kept the hot anions from pairing. So fast a quench leaves more disorder than a real glass has, and the composition may really crystallise or unmix. VASP then calculated the cells in r²SCAN+rVV10 at one k-point, without spin. A cell counts as relaxed if no force is over 0.15 eV/Å. A learned potential proposes how the ions follow a strain or a field, and directions in which it slides are pinned. That can leave one cell's modulus a fifth too high. The moduli are Voigt's averages, an upper bound. Neighbours are counted within 1.32 times the cation's usual distance to its three nearest anions, and their means are over the cations. The mean bond length averages each kind of bond's median. The formation energy is from the elements' crystals and molecules, whose runs had their own cutoff and k-meshes, with no correction. The electrons' responses are plain r²SCAN's. The spectrum is of independent electrons on a finer mesh, with the empty bands raised by HSE06's shift. Tauc's line is fitted where α is 30,000 to 100,000 per cm, and no gap is given where it ends well below the cells' lowest transitions. The index is at 633 nm, from ε∞ in a finite field, with that spectrum's dispersion.", "check_against_measurements": {"summary": "Against measurements on dense films and bulk glasses of oxides and oxynitrides, this method's mean error, and its root-mean-square error in a change, were: density 1% low and 5% (45 cases); Young's modulus 18% low and 21% (29 cases); index 1% high and 3% (34 cases); dielectric constant κ 3% low and 37% (76 cases); Tauc gap 13% low and 23% (31 cases, and 1 with no value). Over amorphous materials of all sorts, they were 1% high and 2% for 50 bond lengths, and 1% high and 13% for 53 coordination numbers. No formation energy or thermal conductivity was compared.", "properties": {"density": {"bar": "met", "least_change_taken_as_resolved": "12%"}, "Young's modulus": {"bar": "missed, with an error in a change of 21% (23% among films), against a bar of 11% and 64% for predicting no change", "least_change_taken_as_resolved": "26%"}, "refractive index": {"bar": "missed, with an error in a change of 4.1% among films, against a bar of 3.5% and 19% for predicting no change", "least_change_taken_as_resolved": "7%"}, "dielectric constant κ": {"bar": "missed, with an error in a change of 37% (45% among films), against a bar of 15% and 90% for predicting no change", "least_change_taken_as_resolved": "45%"}, "Tauc gap": {"bar": "missed, with an error in a change of 23%, against a bar of 9% and 39% for predicting no change", "least_change_taken_as_resolved": "26%"}, "mean bond length": {"bar": "missed, with an error in a change of 2.7% among films, against a bar of 2% and 22% for predicting no change", "least_change_taken_as_resolved": "4%"}, "mean coordination number": {"bar": "missed, with an error in a change of 13% (15% among films), against a bar of 10% and 69% for predicting no change", "least_change_taken_as_resolved": "17%"}}}, "atoms_in_the_cell": {"Na": 2, "O": 65, "Si": 28, "Ti": 4}, "density_g_per_cm3": 2.275, "youngs_modulus_gpa": 50.528, "mean_coordination": 4.088, "mean_bond_length_angstrom": 1.72, "formation_energy_ev_per_atom": -2.963, "static_dielectric_constant": 4.681, "refractive_index": 1.514, "tauc_gap_ev": 5.17, "bulk_modulus_gpa": 27.085, "shear_modulus_gpa": 21.246, "electronic_dielectric_constant": 2.248, "hse06_gap_between_levels_at_gamma_ev": 2.613, "failures": [], "structure_from_the_learned_potential": {"cubic_cell_side_angstrom": 11.486, "positions_angstrom": {"Na": [[0.814, 6.383, 10.578], [8.074, 5.396, 2.699]], "O": [[5.763, 6.994, 10.998], [7.155, 0.203, 2.039], [2.748, 5.79, 5.933], [10.249, 0.835, 2.765], [4.708, 3.472, 7.426], [11.321, 2.4, 0.864], [10.162, 7.463, 2.7], [1.398, 9.942, 4.729], [8.672, 3.577, 1.488], [1.944, 9.413, 2.215], [7.758, 9.228, 10.242], [11.181, 6.399, 4.805], [2.418, 7.334, 0.751], [7.808, 4.439, 7.91], [6.134, 9.541, 3.292], [6.552, 4.745, 0.701], [10.454, 8.942, 4.899], [8.343, 3.903, 10.452], [8.102, 6.614, 9.366], [5.659, 11.209, 0.024], [7.245, 4.881, 5.053], [3.509, 1.107, 7.554], [4.772, 7.519, 2.195], [11.356, 11.264, 0.653], [1.373, 4.375, 4.273], [8.541, 7.076, 4.591], [2.196, 3.379, 6.864], [1.094, 9.29, 11.056], [4.097, 4.389, 4.137], [3.651, 9.522, 0.171], [10.98, 5.231, 0.425], [6.978, 1.636, 6.614], [10.186, 10.361, 9.922], [10.475, 4.38, 3.246], [10.8, 4.138, 5.935], [5.849, 1.073, 8.892], [1.337, 1.088, 2.508], [8.508, 9.469, 2.211], [10.296, 8.771, 0.438], [3.751, 8.816, 4.191], [6.097, 2.644, 4.012], [8.15, 10.995, 4.325], [3.8, 2.602, 9.661], [8.39, 2.002, 8.737], [7.966, 11.076, 8.404], [7.166, 6.808, 6.861], [8.271, 7.21, 0.885], [3.801, 2.24, 2.64], [5.912, 7.212, 4.553], [0.735, 5.459, 7.733], [9.7, 6.142, 7.339], [2.713, 6.26, 3.132], [3.366, 11.237, 3.395], [3.094, 5.109, 8.606], [3.242, 0.531, 0.828], [10.258, 3.89, 8.554], [8.833, 2.341, 4.803], [3.861, 2.063, 5.226], [6.74, 2.153, 0.295], [0.31, 9.519, 7.175], [5.277, 4.697, 9.926], [4.049, 5.403, 0.816], [3.672, 11.412, 9.843], [10.819, 11.423, 5.45], [8.213, 0.149, 11.043]], "Si": [[11.098, 9.983, 11.22], [4.233, 1.155, 8.998], [3.491, 6.614, 1.758], [2.579, 9.839, 3.682], [11.432, 1.026, 1.673], [7.581, 3.53, 0.339], [4.076, 11.039, 11.354], [4.245, 3.989, 8.93], [10.105, 7.51, 4.328], [5.367, 5.463, 11.353], [2.924, 0.909, 2.358], [5.16, 8.292, 3.588], [10.744, 4.894, 7.364], [2.738, 5.231, 4.383], [8.569, 10.59, 9.844], [0.055, 9.925, 5.702], [9.321, 8.243, 1.584], [4.499, 2.83, 3.957], [8.166, 6.049, 7.868], [6.955, 0.56, 0.484], [7.181, 6.491, 5.267], [7.462, 10.415, 2.993], [11.308, 4.797, 4.525], [3.55, 2.482, 6.721], [2.232, 8.954, 0.691], [8.72, 3.535, 8.944], [7.263, 1.04, 8.09], [2.198, 4.974, 7.241]], "Ti": [[9.569, 0.658, 4.414], [7.471, 7.552, 10.753], [7.299, 2.976, 5.345], [10.518, 3.962, 1.412]]}}, "structure_relaxed_by_dft": {"cubic_cell_side_angstrom": 11.464, "positions_angstrom": {"Na": [[0.437, 6.727, 10.802], [8.01, 5.433, 2.688]], "O": [[5.717, 7.002, 10.934], [7.142, 0.206, 2.031], [2.762, 5.789, 5.869], [10.207, 0.837, 2.806], [4.782, 3.433, 7.37], [11.215, 2.373, 0.852], [10.155, 7.461, 2.708], [1.39, 9.923, 4.728], [8.57, 3.518, 1.585], [1.947, 9.383, 2.216], [7.699, 9.258, 10.273], [11.173, 6.364, 4.8], [2.393, 7.313, 0.734], [7.788, 4.473, 7.999], [6.186, 9.46, 3.226], [6.56, 4.786, 0.683], [10.448, 8.92, 4.917], [8.374, 3.8, 10.497], [8.154, 6.654, 9.405], [5.633, 11.181, 0.028], [7.231, 4.856, 5.103], [3.556, 1.077, 7.478], [4.763, 7.471, 2.186], [11.263, 11.192, 0.716], [1.365, 4.334, 4.244], [8.537, 7.044, 4.597], [2.267, 3.373, 6.801], [1.095, 9.29, 11.044], [4.092, 4.379, 4.053], [3.661, 9.474, 0.157], [10.755, 5.253, 0.488], [6.949, 1.589, 6.549], [10.143, 10.342, 9.922], [10.416, 4.344, 3.268], [10.783, 4.099, 5.942], [5.857, 1.049, 8.868], [1.317, 1.101, 2.478], [8.592, 9.531, 2.174], [10.306, 8.66, 0.389], [3.773, 8.809, 4.174], [6.13, 2.662, 3.897], [8.123, 10.966, 4.334], [3.814, 2.584, 9.588], [8.381, 2.001, 8.657], [7.965, 11.044, 8.363], [7.178, 6.817, 6.889], [8.193, 7.241, 0.938], [3.801, 2.222, 2.572], [5.916, 7.183, 4.555], [0.774, 5.419, 7.689], [9.706, 6.12, 7.344], [2.669, 6.239, 3.085], [3.351, 11.219, 3.372], [3.184, 5.111, 8.519], [3.185, 0.486, 0.792], [10.253, 3.88, 8.568], [8.844, 2.357, 4.818], [3.933, 2.052, 5.159], [6.643, 2.164, 0.314], [0.329, 9.496, 7.225], [5.322, 4.656, 9.889], [4.037, 5.377, 0.78], [3.666, 11.365, 9.789], [10.797, 11.393, 5.48], [8.173, 0.209, 10.997]], "Si": [[11.063, 9.95, 11.202], [4.236, 1.127, 8.942], [3.475, 6.581, 1.726], [2.574, 9.818, 3.691], [11.366, 1.013, 1.69], [7.533, 3.509, 0.379], [4.057, 10.998, 11.304], [4.297, 3.968, 8.865], [10.103, 7.492, 4.343], [5.356, 5.46, 11.296], [2.902, 0.899, 2.322], [5.17, 8.255, 3.57], [10.751, 4.869, 7.369], [2.725, 5.207, 4.333], [8.531, 10.593, 9.826], [0.072, 9.886, 5.763], [9.317, 8.232, 1.585], [4.525, 2.827, 3.872], [8.182, 6.066, 7.907], [6.912, 0.576, 0.482], [7.179, 6.471, 5.296], [7.482, 10.397, 2.971], [11.281, 4.759, 4.53], [3.608, 2.459, 6.657], [2.239, 8.935, 0.692], [8.717, 3.517, 8.961], [7.251, 1.026, 8.036], [2.244, 4.97, 7.192]], "Ti": [[9.548, 0.644, 4.463], [7.425, 7.573, 10.761], [7.279, 2.944, 5.295], [10.405, 3.921, 1.448]]}}, "run_times": ["melt and quench on the learned potential PET-MAD-S 1.6 (with VASP's single points, to correct its pressure), 6 runs (99 atoms): 5,600 to 7,815 s each on 4 vCPUs (AMD EPYC).", "r²SCAN+rVV10 relaxation in VASP, 6 runs (99 atoms): 497 to 1,166 s each on 16 vCPUs (AMD EPYC, Intel Xeon).", "r²SCAN response to a field in VASP, 4 runs (99 atoms): 1,137 to 2,164 s each on 16 vCPUs (AMD EPYC, Intel Xeon).", "r²SCAN response to a field in VASP (again, by damped steps, as the Born charges had missed their sum rule), 2 runs (99 atoms): 1,230 to 1,497 s each on 16 vCPUs (Intel Xeon).", "r²SCAN+rVV10 force constants in VASP, 4 runs (99 atoms): 838 to 1,392 s each on 16 vCPUs (AMD EPYC, Intel Xeon).", "r²SCAN+rVV10 elastic constants in VASP, 6 runs (99 atoms): 1,364 to 3,191 s each on 16 vCPUs (AMD EPYC, Intel Xeon).", "HSE06 levels in VASP, 4 runs (99 atoms): 150 to 216 s each on 16 vCPUs (AMD EPYC).", "r²SCAN optical spectrum in VASP, 4 runs (99 atoms): 341 to 1,078 s each on 16 vCPUs (AMD EPYC, Intel Xeon)."]}